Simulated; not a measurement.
{"film": "amorphous In–Ga–Zn oxide (In:Ga:Zn = 2:1:1)", "defect": "an oxygen vacancy", "method": "Plane-wave PAW DFT in VASP 6.6.1, with the potentials In_d, Ga_d_GW, Zn, O and H, at 450 eV, in a periodic amorphous cell of about 72 metal atoms, made self-consistent at the one k-point (¼, ¼, ¼). Each run begins with a rough one in PBEsol, which in a charged cell gives a BRMIX warning, as it starts from neutral atoms. Every run is a single point at a structure that r²SCAN relaxed in our DFT code, in a cell that a learned potential had quenched. A defect's structure is a minimum from a search about one site. It needn't be the lowest there, nor its charge the stable one. The cell has one defect for about 100 O, and a uniform background cancels any charge. Its O are matched to the perfect film's by the least movement, which also names any vacant site, and a distance from the defect is from the nearest of that site and its H. r²SCAN and LAK are meta-GGAs, and HSE06 is a screened hybrid. A quadrupole coupling, as NMR sees it, is C_Q = eQV_zz/h, where V_zz is the largest principal value in size of the electric field gradient at the nucleus, with the atoms at rest and no spin. η is that tensor's asymmetry, from 0 to 1, and near 1 the sign of C_Q means little. Q is 2.85783 for ²H, −25.58 for ¹⁷O, 772 for ¹¹⁵In, 107 for ⁷¹Ga and 122 for ⁶⁷Zn, in mb (Pyykkö, Mol. Phys. 116, 1328, 2018), the last good to 8%. The cores are frozen, so their polarisation is left out. The atoms described are any H, any hydroxyl's O, the nearest metal to any H on metal and, where electrons are trapped, the nearby metal or pair of metals whose spheres gain most s electrons in r²SCAN. Beside an H, those must also match the metals that hold the electrons in our DFT code. If that leaves no O or no metal, the most changed one is added, which is that within 4 Å whose 1s level the defect moves most, up or down. In, Ga and Zn count as bonded to O within 2.65, 2.35 and 2.5 Å, and to H within 2.45, 2.2 and 2.25, and H to O within 1.3.", "film's_making": "The film is modelled by 8 cubic, periodic and stoichiometric cells of 171 atoms, with no surface and no hydrogen of their own. A learned potential cooled each from a melt, at 10 K/ps from 1,900 to 700 K, at no pressure. r²SCAN relaxed the cells to zero pressure, though a cube keeps a shear stress of about 1 GPa, and aged them: it put a vacancy (neutral, and +2) or a proton at each O, or a hydride beside each metal atom, relaxed, undid that and relaxed again, and kept any form that was over 0.04 eV lower with no O–O or metal–metal bond. A wider search can still find lower ones. A sputtered or ALD film isn't made so, and its structure may differ.", "known_errors": "Against PySCF's r²SCAN with all electrons in 11 small molecules, the gradients at In, Ga and Zn were on average 10 to 12% too small with the usual potentials, and 2 to 4% with semicore ones, which free the next s and p shells. With either they were about 4% too small at O, and 3% too large at H. In four cells of amorphous InGaZnO₄, semicore potentials raised In's by 10%, Ga's by 9% and Zn's by 4%. No value here is corrected for that. In five defects' cells with the usual potentials, a cutoff of 600 eV or four k-points moved an element's in r²SCAN by under 1% on average. No larger cell was tried, and no second code has repeated a film.", "lab_check": "Against seven measured couplings of Zn, Ga and O in crystalline oxides and hydroxides, r²SCAN's median miss was 20%, which misses our bar of 15%, LAK's 20% and HSE06's 18%. r²SCAN's were 20 to 26% too small at three Ga, 43% at the one Zn, and up to 17% too large at three O. With semicore potentials, which we tried afterwards, its median miss was 18%. We found none at In or H, or in a film.", "series": "Quadrupole couplings: oxygen vacancies in amorphous In–Ga–Zn oxide (In:Ga:Zn = 2:1:1)", "cell": {"name": "cell 7, site 90", "atoms_with_no_defect": "In36 Ga18 Zn18 O99", "side_Å": 13.11, "film's_density_g/cm³": 6.1}, "charge": "0", "metals_about_the_vacant_site_in_the_perfect_film": "InGa2", "atoms_within_4_Å_of_the_defect_or_described_below,_by_their_numbers_in_this_cell,_xyz_in_Å": "the vacant site: 0.00 0.00 0.00; In 9: 1.10 1.00 -0.13; Ga 39: -1.02 0.14 1.31; O 138: -2.62 -0.47 0.37; O 152: -1.21 2.26 -0.83; O 156: 1.39 -2.33 0.50; Ga 40: 0.88 -2.35 -1.27; O 98: 1.15 -0.94 -2.41; O 162: -0.61 -1.13 2.54; O 73: -1.64 1.82 1.95; Zn 62: -2.84 1.26 -0.81; O 108: 2.96 0.89 0.94; Zn 60: -2.48 -1.57 -1.43; O 96: -0.88 -2.74 -1.58; O 72: 2.61 1.36 -1.69; O 74: -2.53 0.09 -2.28; O 163: 1.06 3.24 0.59; Zn 56: 0.21 -2.87 2.20; In 16: -1.04 3.61 0.87", "nuclei": [{"nucleus": "¹⁷O of atom 72", "is": "the most changed O within 4 Å", "neighbours_(and_how_many_O_each_metal_has)": "Zn at 2.05 Å (4 O), In at 2.15 Å (6 O), In at 2.17 Å (6 O), In at 2.20 Å (3 O)", "from_the_defect_Å": 3.39, "in_the_perfect_film": "In at 2.10 Å (6 O), Zn at 2.11 Å (4 O), In at 2.13 Å (6 O), In at 2.15 Å (5 O)", "moved_from_there_Å": 0.38, "in_the_perfect_film_in_r²SCAN": {"C_Q_MHz": 2.61, "η": 0.97}, "C_Q_MHz": {"r²SCAN": 2.7, "LAK": 2.58, "HSE06": 2.83}, "η": {"r²SCAN": 0.69, "LAK": 0.72, "HSE06": 0.68}}, {"nucleus": "¹¹⁵In of atom 9", "is": "a metal with a share of the trapped electrons", "neighbours": "O at 2.15, 2.20 and 2.36 Å; nearest metal Ga at 2.71 Å", "from_the_defect_Å": 1.49, "in_the_perfect_film": "O at 2.05, 2.15, 2.16, 2.19 and 2.22 Å; nearest metal In at 3.11 Å", "moved_from_there_Å": 0.67, "s_electrons_gained_in_r²SCAN": 0.18, "in_the_perfect_film_in_r²SCAN": {"C_Q_MHz": -169, "η": 0.52}, "C_Q_MHz": {"r²SCAN": -405, "LAK": -412, "HSE06": -433}, "η": {"r²SCAN": 0.39, "LAK": 0.38, "HSE06": 0.37}}, {"nucleus": "⁷¹Ga of atom 39", "is": "a metal with a share of the trapped electrons", "neighbours": "O at 1.82, 1.90 and 1.95 Å; nearest metal In at 2.71 Å", "from_the_defect_Å": 1.67, "in_the_perfect_film": "O at 1.79, 1.86, 1.87 and 1.90 Å; nearest metal Zn at 2.97 Å", "moved_from_there_Å": 0.25, "s_electrons_gained_in_r²SCAN": 0.07, "in_the_perfect_film_in_r²SCAN": {"C_Q_MHz": -16.0, "η": 0.6}, "C_Q_MHz": {"r²SCAN": -16.8, "LAK": -16.4, "HSE06": -17.6}, "η": {"r²SCAN": 0.72, "LAK": 0.85, "HSE06": 0.7}}], "other_atoms_within_4_Å": {"columns": "the atom (and its neighbours), its distance from the defect in Å, C_Q in MHz in the perfect film in r²SCAN, the same here in r²SCAN, LAK and HSE06, and η here in r²SCAN", "rows": ["O 138 (Ga2Zn2) 2.69 -3.18 -4.16 -4.02 -4.26 0.34", "O 152 (InGaZn) 2.69 2.92 -2.80 -2.66 -2.94 0.62", "O 156 (InGaZn) 2.76 6.09 5.33 4.96 5.59 0.35", "Ga 40 (4 O) 2.81 18.5 -13.8 -13.8 -14.3 0.97", "O 98 (In2Ga) 2.83 -4.65 -3.94 -3.76 -4.11 0.75", "O 162 (InGaZn) 2.85 5.28 5.14 4.73 5.39 0.51", "O 73 (In2Ga) 3.13 6.00 5.86 5.45 6.13 0.43", "Zn 62 (4 O) 3.21 30.3 28.3 28.7 28.9 0.34", "O 108 (In3) 3.23 -4.88 4.04 3.65 4.30 0.90", "Zn 60 (4 O) 3.26 -32.2 -30.8 -30.9 -32.5 0.69", "O 96 (InGaZn2) 3.28 2.05 2.67 2.56 2.79 0.37", "O 74 (GaZn2) 3.41 4.74 4.75 4.38 4.92 0.55", "O 163 (In3Zn) 3.46 1.55 1.13 1.09 1.13 0.38", "Zn 56 (4 O) 3.62 -19.0 -22.6 -22.8 -23.4 0.74", "In 16 (6 O) 3.86 256 159 158 166 0.61"]}, "run_times": ["r²SCAN ground state, with core levels and field gradients, in VASP, 2 runs (170 to 171 atoms): 601 to 644 s each on 16 vCPUs (Intel Xeon).", "LAK ground state, with core levels and field gradients, in VASP (170 atoms): 879 s on 16 vCPUs (AMD EPYC).", "HSE06 ground state, with core levels and field gradients, in VASP (170 atoms): 3,353 s on 16 vCPUs (Intel Xeon)."]}